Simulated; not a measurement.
{"formula": "TaRuSb", "space_group": "F-43m", "property": "Seebeck coefficient against doping and temperature", "of": {"carriers": "holes"}, "method": {"name": "Boltzmann equation at a constant relaxation time, on r²SCAN's bands with spin–orbit coupling", "program": "The DFT code and BoltzTraP2 26.3.1", "known_error": "In our tests on 18 doped crystals with gaps under 1 eV in r²SCAN, it missed 76 measured coefficients by 24 μV/K in the median, and nine in ten by under 100."}, "notes": ["BoltzTraP2 interpolated the bands from 147 k-points that symmetry leaves distinct, and misses further points near the edges by about 1 meV.", "In an intermetallic compound of a transition metal, HSE06 can make the gap far too wide.", "Each mass is that of one parabolic band with as many holes and the same conductivity or Seebeck coefficient. Those are of the holes alone, and count the undoped crystal's own among them.", "While one sign of carrier conducts, the coefficient depends on how the relaxation time changes with energy, and not on its length. The second set of values has scattering in proportion to the density of states, which in doped crystals missed measurements by more, nearly always falling short, and sometimes had the wrong sign.", "Doping only moves the Fermi level in the static crystal's bands, which is crude at 10²¹ per cm³. Phonon drag and polarons are left out, and whether the crystal can be so doped or so heated isn't calculated."], "caution": "Some of these results are doubtful; see the notes after them.", "structure": {"cell": {"a": 6.153}, "sites": [["Ta", "4a", 0, 0, 0], ["Ru", "4c", 0.25, 0.25, 0.25], ["Sb", "4b", 0.5, 0.5, 0.5]], "relaxed_in": "r²SCAN", "starting_structure": "a calculated one from the Materials Project"}, "values": {"net_doping_per_cm3": [1e+18, 1e+19, 1e+20, 1e+21], "seebeck_coefficient_microvolt_per_K": {"300 K": [582, 385, 201, 81], "600 K": [694, 501, 308, 144], "900 K": [121, 543, 375, 196]}, "seebeck_coefficient_with_scattering_by_density_of_states_microvolt_per_K": {"300 K": [515, 319, 137, 42], "600 K": [596, 418, 227, 81], "900 K": [-356, 354, 286, 116]}, "conductivity_over_relaxation_time_1e18_per_ohm_m_s": {"300 K": [0.038, 0.38, 3.7, 35], "600 K": [0.036, 0.36, 3.6, 34], "900 K": [0.098, 0.35, 3.4, 32]}, "undoped_seebeck_coefficient_microvolt_per_K": {"600 K": -246, "900 K": -157}, "undoped_seebeck_coefficient_with_scattering_by_density_of_states_microvolt_per_K": {"600 K": -632, "900 K": -441}, "undoped_conductivity_over_relaxation_time_1e18_per_ohm_m_s": {"600 K": 0.0037, "900 K": 0.1}, "undoped_carriers_of_each_sign_per_cm3": {"600 K": 3.4e+16, "900 K": 1e+18}, "fermi_level_below_the_valence_band_top_eV": {"300 K": [-0.11, -0.05, 0.02, 0.16], "600 K": [-0.28, -0.16, -0.03, 0.14], "900 K": [-0.44, -0.3, -0.12, 0.1]}, "conductivity_mass_in_electron_masses": {"300 K": [0.75, 0.75, 0.76, 0.8], "600 K": [0.79, 0.79, 0.79, 0.82], "900 K": [0.83, 0.84, 0.84, 0.87]}, "seebeck_mass_in_electron_masses": {"300 K": [2.0, 2.0, 2.1, 2.8], "600 K": [2.5, 2.5, 2.5, 2.9], "900 K": [2.8, 2.8, 2.9, 3.1]}, "highest_power_factor_over_relaxation_time_1e10_W_per_m_K2_s": {"300 K": 23, "600 K": 71, "900 K": 120}, "doping_at_that_power_factor_per_cm3": {"300 K": 9e+20, "600 K": 1e+21, "900 K": 1e+21}, "seebeck_coefficient_at_that_power_factor_microvolt_per_K": {"300 K": 84, "600 K": 144, "900 K": 196}, "with_a_coefficient_of_at_least_100_microvolt_per_K": {"highest_power_factor_over_relaxation_time_1e10_W_per_m_K2_s": {"300 K": 22}, "doping_at_that_power_factor_per_cm3": {"300 K": 6e+20}, "seebeck_coefficient_at_that_power_factor_microvolt_per_K": {"300 K": 101}}, "gap_of_these_bands_eV": 0.83}, "ground_state": {"method": "r²SCAN", "program": "dft", "energy_above_hull_meV_per_atom": 0, "magnetic_order": "none"}, "notes_on_the_results": {"notes": ["The undoped crystal's own electrons and holes change the coefficient by 10 μV/K or more up to 10¹⁹ per cm³ at 900 K, and the second set's often at heavier doping and lower temperature too. Those values hang on the gap, and on giving electrons and holes the same relaxation time. HSE06 gives these bands a gap of 1.27 eV.", "The bands have a gap of 0.83 eV, against a gap of 0.86 eV without spin–orbit coupling.", "Within 0.3 eV of their top, the valence bands have maxima at L (4 valleys) and at L (4 valleys, 0.09 eV lower). Valleys with a barrier of under 15 meV between them count as one.", "The undoped values hang on the gap, and the coefficient above all on the assumption that electrons and holes have the same relaxation time. At 600 K they hold only for a perfect crystal, since a real one's defects can outnumber so few carriers. At 300 K the gap is too wide for the sums to give them.", "The highest power factor is sought among the dopings of 10¹⁷ to 10²¹ per cm³ that give the coefficient the carriers' own sign, and leave the Fermi level within 0.5 eV of the gap. At 600 and 900 K it is still rising at one of those limits. At 300 K its coefficient is under 100 μV/K in size, so the carriers' own conduction of heat would leave a poor thermoelectric.", "The remaining notes are on the crystal's structure and ground state.", "Without spin–orbit coupling, a narrow gap in r²SCAN of a compound of Sb, Te, Hg or Tl can be too wide as well as too narrow."]}, "run_times": {"this_property": ["r²SCAN+SOC single point with band energies, 3 runs (3 atoms, 6×6×6 k-mesh): from 11 s (bands at 35 k-points) to 19 s (bands at 117 k-points) on 4 vCPUs (AMD EPYC), summing to 43 s.", "BoltzTraP2, band interpolation and Boltzmann transport (3 atoms, 10 bands, 147 irreducible k-points): 12 s on 4 vCPUs (Intel Xeon).", "BoltzTraP2, band interpolation and search for valleys (3 atoms, 10 bands, 147 irreducible k-points): 5 s on 4 vCPUs (Intel Xeon).", "Together these used 4.0 vCPU-minutes."]}}